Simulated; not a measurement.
{"formula": "BaAg2GeSeS3", "space_group": "Cm", "property": "spin–orbit splittings at the band edges", "method": {"name": "r²SCAN with spin–orbit coupling", "program": "dft", "known_error": "In our tests on 11 semiconductors with no atom heavier than tellurium, r²SCAN's split-off energies were typically 5% under the measured ones (in Carrier and Wei, arXiv:cond-mat/0403409), while its gaps are usually too narrow, and its spin splittings have had only one test against measurement (Sakano et al., arXiv:1205.3005)."}, "notes": ["The bands, and so the gap, were made self-consistent with spin–orbit coupling, with no atom moved.", "Coordinates of k are in the reciprocal axes of the conventional cell.", "The remaining notes are on the crystal's structure and ground state.", "r²SCAN+rVV10 puts Cu's and Ag's filled d levels too high, so such a compound's gap is typically 0.6 to 1.1 eV too narrow, and can close."], "caution": "Some of these results are doubtful; see the notes after them.", "values": {"r²SCAN_gap_without_the_coupling_eV": 0.86, "r²SCAN_gap_with_the_coupling_eV": 0.85, "valence_top_at": "zone-boundary point k = (1, 0, −0.5)", "conduction_bottom_at": "Γ", "valence_spin_splitting_meV": 0, "valence_spin_splitting_coefficient_α_eV_Å": 0.09, "conduction_spin_splitting_meV": 0, "conduction_spin_splitting_coefficient_α_eV_Å": 0.07}, "structure": {"cell": {"a": 8.077, "b": 9.672, "c": 6.331, "beta": 129.19}, "sites": [["Ag", "4b", 0, 0.2428, 0], ["Ba", "2a", 0.5018, 0, 0.487], ["Ge", "2a", 0.0178, 0, 0.51], ["Se", "2a", 0.6597, 0, 0.1103], ["S", "2a", 0.0416, 0, 0.8787], ["S", "4b", 0.1689, 0.1897, 0.5043]], "relaxed_in": "r²SCAN+rVV10", "starting_structure": "a calculated one from the Open Quantum Materials Database"}, "ground_state": {"method": "r²SCAN+rVV10", "program": "dft", "energy_above_hull_meV_per_atom": 5, "magnetic_order": "none"}, "notes_on_the_results": {"notes": ["r²SCAN's gap with the coupling, 0.85 eV, is well under HSE06's with spin–orbit coupling, 1.43, which can make the spin splittings many times too large.", "Without the coupling, neither edge is a threefold level that lies clear of the other bands, so no split-off energy is given.", "Spins at the valence edge: the band's two branches lie within 1 meV of each other. Near the zone-boundary point k = (1, 0, −0.5) they part by 2αk, with a linear coefficient α of 0.09 eV Å along [0 1 0], under 0.05 roughly along [1 0 2], and next to nothing at right angles to both. The spins mix Rashba's pattern with Dresselhaus's. Their component along any one axis makes up at most 88% of their squared length, with each direction of k weighted by its splitting squared. Rashba's pattern makes up 26% of the spins' squared length, with the same weights.", "Spins at the conduction edge: the band's two branches lie within 1 meV of each other. Near Γ they part by 2αk, with a linear coefficient α of 0.07 eV Å along [0 1 0], under 0.05 along [3 0 2], and next to nothing at right angles to both. The spins mix Rashba's pattern with Dresselhaus's. Their component along any one axis makes up at most 83% of their squared length, with each direction of k weighted by its splitting squared. Rashba's pattern makes up 49% of the spins' squared length, with the same weights."]}, "run_times": {"this_property": ["r²SCAN single point, 2 runs (8 atoms): 12 s (60 k-points) and 22 s (192 k-points) on 4 vCPUs (AMD EPYC).", "r²SCAN single point with band energies (8 atoms, 5×5×5 k-mesh, bands at 203 k-points): 17 s on 16 vCPUs (AMD EPYC).", "r²SCAN single point with band energies (8 atoms, 5×5×5 k-mesh, bands at 32 k-points): 20 s on 4 vCPUs (AMD EPYC).", "r²SCAN+SOC single point with band energies (8 atoms, 72 k-points, with a search for the band edges over many further k-points): 34 s on 16 vCPUs (AMD EPYC).", "Together these used 17 vCPU-minutes."]}}